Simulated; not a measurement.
{"formula": "Sr(SCN)2", "space_group": "C2/c", "property": "point defect", "of": {"defect": "interstitial N"}, "method": {"name": "HSE06 supercell at one k-point, with the atoms held where r²SCAN left them after a search in PBEsol, and corrected for its size", "program": "VASP 6.6.1, with our DFT code for the band gap and the permittivities, and pydefect 0.10.1 for the correction"}, "notes": ["Charges from +3 to −3 were calculated, in a supercell of 56 atoms whose images lie 10.5 Å apart. There, at one mean-value k-point, away from Γ, VASP relaxed 25 defect structures with PBEsol, and then, with r²SCAN, the best at each charge that the defect held. A relaxation stops, often at its first step in the second functional, once it is predicted to gain under 4 meV more in the first or 8 meV in the second, and that gain is counted. One that runs out of steps may have up to 50 meV left. The size correction (after Kumagai and Oba) uses a static permittivity of 5.4 to 6.9 by axis.", "VASP then ran HSE06 on six of the defect's structures and on the perfect cell, with the atoms held. Those are the states that were stable in r²SCAN or might become so, and the hybrid hasn't tested any other charge. The valence-band top is the perfect cell's highest level, moved by r²SCAN's step from its k-point to the true top, and the gap of 5.0 eV is HSE06's by our DFT code.", "Each charge's spin was chosen at a k-point that splits degenerate levels, and in PBEsol unless another came close there, so a higher one may be the true one. Only its likeliest places were calculated, so a lower one may have been missed. Only the nearest neighbours are listed, so longer bonds may be left out.", "The remaining notes are on the crystal's structure and ground state.", "The gap in r²SCAN is typically 20 to 30% too narrow, by our tests."], "caution": "Some of these results are doubtful; see the notes after them.", "structure": {"cell": {"a": 10.012, "b": 6.613, "c": 8.127, "beta": 90.42}, "sites": [["Sr", "4e", 0, 0.095, 0.25], ["C", "8f", 0.1182, 0.3594, 0.8957], ["N", "8f", 0.0592, 0.2187, 0.9467], ["S", "8f", 0.2012, 0.4502, 0.3228]], "relaxed_in": "r²SCAN", "starting_structure": "a measured one from the Crystallography Open Database"}, "values": {"host_band_gap_eV": 5.01, "stable_charges": [1, 0, -1, -2, -3], "transition_levels": [{"charges": "+1/0", "above_valence_band_eV": 1.42, "below_conduction_band_eV": 3.59}, {"charges": "0/-1", "above_valence_band_eV": 2.6, "below_conduction_band_eV": 2.41}, {"charges": "-1/-2", "above_valence_band_eV": 2.91, "below_conduction_band_eV": 2.1}, {"charges": "-2/-3", "above_valence_band_eV": 4.23, "below_conduction_band_eV": 0.78}]}, "ground_state": {"method": "r²SCAN", "program": "our DFT code", "energy_above_hull_meV_per_atom": 144, "magnetic_order": "none"}, "notes_on_the_results": {"notes": ["As the Fermi level rises through the gap, the defect's charge goes from +1 to 0, then −1, then −2, then −3. (+1/0) lies 1.42 eV above the valence-band top and 3.59 eV below the conduction-band bottom. (0/−1) lies 2.60 eV above the valence-band top and 2.41 eV below the conduction-band bottom. (−1/−2) lies 2.91 eV above the valence-band top and 2.10 eV below the conduction-band bottom. (−2/−3) lies 4.23 eV above the valence-band top and 0.78 eV below the conduction-band bottom.", "Counting from the valence-band top, the study from r²SCAN's energies, in the same gap, has (+1/0) at 1.17 eV; (0/−1) at 2.53 eV; (−1/−2) at 2.79 eV; (−2/−3) at 4.28 eV.", "At a charge of −3, it has 1 C at 1.20 Å, and one S atom has moved 1.4 Å away from it. At a charge of −2, with one unpaired electron and 84% of the atoms' spin on one S and one N, it has 1 C at 1.22 Å, and one S atom has moved 1.4 Å away from it. At a charge of −1, it has 1 C at 1.20 Å and 1 N at 1.23 Å, and one S atom has moved 1.0 Å away from it. At a charge of 0, with one unpaired electron and 53% of the atoms' spin on one N, it has 1 C at 1.21 Å and 1 N at 1.22 Å, and one S atom has moved 1.0 Å away from it. At a charge of +1, it has 2 S at 1.64 to 1.70 Å, and one S atom has moved 1.4 Å towards it.", "At a charge of 0, HSE06 leaves a force of 0.9 eV/Å, net of any in the perfect cell, on an atom, so that state might gain up to some tenths of an eV by relaxing.", "In r²SCAN another spin lay about as low at a charge of +1. The hybrid wasn't run with that spin, so such a charge may be more stable than it seems here.", "In the study in r²SCAN, the last electron at a charge of −3 is bound hardly more deeply, if at all, than one that traps itself in the perfect crystal, which gains 0.92 eV with its self-interaction avoided. So it may belong or pass to the host, and that charge may not be stable. HSE06 often makes so wide a gap too narrow, by a few tenths of an eV or, in the widest, by over 2 eV, so levels may lie further from one edge or both than is given, and one just inside the true gap may be missed."], "on_the_method": {"known_error": "This sort of defect wasn't checked systematically, but donors' levels deeper than 0.1 eV were 0.3 eV from measured ones on average, and anion vacancies' 0.5 eV."}}, "run_times": {"this_property": ["Our DFT code, r²SCAN single point (14 atoms, 45 k-points): 9 s on 4 vCPUs (AMD EPYC).", "Our DFT code, HSE06 single point with band energies (14 atoms, 24 k-points, bands at 8 k-points): 95 s on 16 vCPUs (AMD EPYC).", "Our DFT code, r²SCAN single point with band energies (14 atoms, 75 k-points, bands at 4 k-points): 10 s on 4 vCPUs (AMD EPYC).", "Our DFT code, r²SCAN DFPT Γ-point phonons, permittivity and Born charges with their ground state (14 atoms, 45 k-points, further k-points of its own for the field's response): 19 s on 16 vCPUs (AMD EPYC).", "pydefect, finite-size charge corrections, 35 runs: 1 to 3 s each on 4 vCPUs, summing to 69 s.", "Its runs, timed or not, include those on the perfect crystal, and the semilocal search for the defect's structures."]}}